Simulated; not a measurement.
{"formula": "Ti2GeSi", "space_group": "P2_1/m", "property": "core-level shift in X-ray photoemission", "of": {"line": "Si 2p", "reference": "silicon, in space group 227"}, "method": {"name": "r²SCAN without spin–orbit coupling, with a core electron lifted to the Fermi level on one atom in a supercell of 32 atoms, and the valence electrons relaxed (ΔSCF). Our own script subtracts the reference crystal's result", "program": "VASP 6.6.1, with our DFT code and pydefect 0.10.1 for a charged supercell's images", "known_error": "In our tests on 43 lines of metals it missed the measured shifts by 0.3 eV on average, and Pd's and Pt's in intermetallics were about 0.6 too high."}, "notes": ["The reference is counted from its valence band's top, so the shift is higher than it would be from its Fermi level, by up to its gap. The reference's hole is corrected for its periodic images, and that is subtracted with it.", "A positive shift is a higher binding energy than the reference's. The initial-state part is from the level's depth in the ground state, and the screening part is positive where the hole is screened less well than in the reference. Satellites, vibrations and surfaces are left out.", "The level's depth is from the crystal's own cell, and the screening part from two runs of the supercell with the same settings, with the hole and without. There the hole's atom is a species of its own, and the others may have softer PAW files.", "The reference was calculated at its measured structure."], "values": {"binding_energy_from_the_fermi_level_eV": 98.69, "binding_energy_shift_eV": -0.1, "initial_state_part_eV": 0.11, "screening_part_eV": -0.21, "counted_from": "the Fermi level", "reference_counted_from": "the valence band's top"}, "structure": {"cell": {"a": 5.04, "b": 3.675, "c": 6.623, "beta": 90.23}, "sites": [["Ti", "2e", 0.126, 0.25, 0.1672], ["Ti", "2e", 0.3637, 0.25, 0.6872], ["Ge", "2e", 0.8379, 0.25, 0.5505], ["Si", "2e", 0.6421, 0.25, 0.043]], "relaxed_in": "r²SCAN", "starting_structure": "an ordered model of a disordered alloy, made by putting other elements into a structure from the Materials Project or the Crystallography Open Database and relaxing it with the learned potential PET-OMat"}, "ground_state": {"method": "r²SCAN", "program": "our DFT code", "energy_above_hull_meV_per_atom": 15, "magnetic_order": "none"}, "run_times": {"this_property": ["Our DFT code, r²SCAN DFPT permittivity and Born charges with their ground state (2 atoms, 9×9×9 k-mesh, further k-points of its own for the field's response): 3 s on 4 vCPUs (AMD EPYC).", "pydefect, image-charge correction: 2 s on 4 vCPUs (AMD EPYC).", "Its runs, timed or not, include those on its reference."]}}